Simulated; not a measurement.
{"formula": "Ba3FeF9", "space_group": "Pnma", "property": "orbital make-up of the electronic states", "method": {"name": "r²SCAN+U (U = 2.5 eV on Fe), with Löwdin's projections of the states", "program": "our DFT code", "known_error": "In our tests on eleven compounds of Cr to Ni, VASP's U, which acts on other orbitals than our DFT code's, gave the d states 1 to 9 points more of the valence edge, in one made the lowest empty state another band's, and moved the d states' centre up by up to 0.4 eV and the anion's p down by up to 0.6 in the five where those were compared, while another choice of orbitals often changes a share by 10 to 60% of itself."}, "notes": ["Our DFT code projects the states on free atoms' orbitals, made orthogonal by Löwdin's method, and our own script averages over energy, so counts and shares are approximate.", "A shell's centre is the mean energy of the middle 80% of its filled states, over all its element's atoms, and its marks are the means around their 10% and 90% points. Its count includes its share of the bonds, so a formally empty shell has one too.", "What a shell has below the lowest energy that is counted, as in the 2s bands of N, O and F, is left out, so its count can be short.", "Energies are from the valence-band top, and states are counted down to −12 eV, or −17 for Ba 5p. A shell may have gaps between its marks, so its centre is a mean and needn't be a level. Weight in a distant band can pull a mark far out, and the centre too.", "The U lowers the filled states of the shell that it acts on and raises the empty ones, so these figures depend on its size.", "The shares of the highest filled and the lowest empty state are means over any states that are degenerate with them. Those within 0.3 eV can differ, since a flatter band nearby can outweigh that state.", "The rest of the states lies in shells that aren't named, such as most elements' outer s, or in no orbital, as between the atoms. Most metals' empty p shells aren't projected on, so their neighbours' counts and shares take in part of that weight.", "The empty d shell of Ba is projected on for the shares, and not for the counts.", "The d shell of Ba is wide enough to take in part of the neighbours' states, so its weight in the filled states can be too high.", "These states are calculated without spin–orbit coupling, which would split Ba 5p.", "The remaining notes are on the crystal's structure and ground state.", "In our tests on five chlorides and bromides, the gap in r²SCAN with a U was up to 1.5 eV too narrow. We have tested no fluoride, whose gap may be several eV too narrow.", "r²SCAN+U can choose the wrong magnetic order, or give one to a crystal that really has none."], "caution": "The crystal's structure or ground state is in some doubt; see the notes after the results.", "structure": {"cell": {"a": 10.196, "b": 5.63, "c": 14.982}, "sites": [["Ba", "4c", 0.0534, 0.25, 0.1001], ["Ba", "4c", 0.1713, 0.25, 0.5398], ["Ba", "4c", 0.2646, 0.25, 0.8224], ["Fe", "4c", 0.479, 0.25, 0.1707], ["F", "4c", 0.1508, 0.25, 0.2736], ["F", "4c", 0.3211, 0.25, 0.0985], ["F", "4c", 0.3485, 0.25, 0.6546], ["F", "8d", 0.0483, 0.004, 0.4098], ["F", "8d", 0.0771, 0.5097, 0.7513], ["F", "8d", 0.1469, 0.0023, 0.9579]], "relaxed_in": "r²SCAN+U (U = 2.5 eV on Fe)", "starting_structure": "a guess, made by putting other elements into another crystal's structure, and relaxing or resizing it with learned potentials"}, "values": {"filled_shells": {"Ba 5p": {"electrons_per_atom": 5.9, "centre_eV": -8.78, "lower_mark_eV": -9.0, "upper_mark_eV": -7.6}, "Fe 3d": {"electrons_per_atom": 5.5, "centre_eV": -4.95, "lower_mark_eV": -6.0, "upper_mark_eV": -1.0}, "F 2p": {"electrons_per_atom": 5.8, "centre_eV": -1.62, "lower_mark_eV": -3.5, "upper_mark_eV": -0.4}}, "shares_within_0.3_eV_of_the_valence_band_top_percent": {"F 2p": 82, "Fe 3d": 15, "Ba 5d": 1, "the rest": 2}, "shares_within_0.3_eV_of_the_conduction_band_bottom_percent": {"Fe 3d": 92, "F 2p": 8}, "shares_of_the_highest_filled_state_percent": {"F 2p": 73, "Fe 3d": 25, "Ba 5d": 1, "the rest": 2}, "shares_of_the_lowest_empty_state_percent": {"Fe 3d": 92, "F 2p": 7, "Ba 5d": 1}, "other_spins_edge_below_the_valence_band_top_eV": 0.06, "other_spins_edge_above_the_conduction_band_bottom_eV": 3.39, "top_and_bottom_have_opposite_spins": true}, "ground_state": {"method": "r²SCAN+U", "program": "our DFT code", "energy_above_hull_meV_per_atom": 3, "magnetic_order": "ferromagnetic", "kind_of_order_is_decided_in_this_method": false}, "notes_on_the_results": {"notes": ["The highest energy at which Ba 5p holds most of the states is −8.46 eV, and the next band begins 2.30 eV above that.", "The remaining notes are on the crystal's structure and ground state.", "The magnetic order is undecided, since the lowest states are too close to rank with confidence.", "The gap depends on the order: in r²SCAN+U and on the same k-points, another state, with opposed spins and no net moment, has a gap that is 0.06 eV wider."]}, "run_times": {"this_property": ["Our DFT code, r²SCAN+U single point with density of states, 2 runs (52 atoms, 45 k-points, 240-point k-mesh for the density of states, spin-polarised): 7.0 to 7.2 min each on 16 vCPUs (AMD EPYC).", "Of these, the runs added for the analysis of the shells (methods run: r²SCAN+U) used 1.9 vCPU-hours.", "Of these, the runs added for the analysis of the band edges (methods run: r²SCAN+U) used 1.9 vCPU-hours.", "A calculation may also rest on runs that weren't added for it."]}}